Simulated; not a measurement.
{"formula": "MnPt2Te6", "space_group": "C2/m", "property": "magnetocrystalline anisotropy and orbital moments", "method": {"name": "r²SCAN with spin–orbit coupling, in the projected form, by second variation, summed by tetrahedra", "program": "dft", "known_error": "On 20 ferromagnetic metals in our tests, given their measured structures and orders, it had the measured easy direction for 16 and the anisotropy constant within a factor of two for 10, but another order can reverse its sign. r²SCAN has no unique form for spins that can tilt. On 60 random magnets with small cells, in the DFT code but with smearing, older PAW data and coarser k-meshes, the spin–orbit part in its multicollinear form, which we trust less, differed from the projected form's by a median of 21%, and had the other sign for 6. In the projected form, second variation came within 10% of self-consistent runs for 56 of the 58 of those that had both."}, "notes": ["With so heavy an element, second variation can be a third off a self-consistent result.", "The anisotropy is for 0 K, and includes the dipolar energy. We haven't tested the orbital moments against measurements.", "An element's sites are numbered as they come in the structure.", "The remaining notes are on the crystal's structure and ground state.", "r²SCAN+rVV10 can give a metal moments that are too large, or that the real one lacks, and can choose the wrong order."], "values": {"anisotropy_constant_MJ_per_m3": 0.79, "anisotropy_energy_meV_per_magnetic_atom": 1.2, "easy_axis": "[−0.53 0 1]", "hard_axis": "[1 0 0.90]", "direction_is_clear_of_the_k_point_error": true, "spin_magnetisation_T": 0.16, "orbital_moments_μB": {"spins along [−0.53 0 1]": {"Mn": 0.056, "Pt": 0.005, "Te1": 0.007, "Te2": 0.001, "Te3": 0.043}, "spins along b": {"Mn": 0.038, "Pt": -0.001, "Te1": 0.02, "Te2": 0.003, "Te3": 0.022}}}, "structure": {"cell": {"a": 12.263, "b": 3.958, "c": 10.942, "beta": 113.1}, "sites": [["Mn", "2a", 0, 0, 0], ["Pt", "4i", 0.3343, 0, 0.6663], ["Te", "4i", 0.0044, 0, 0.252], ["Te", "4i", 0.3253, 0, 0.4181], ["Te", "4i", 0.3353, 0, 0.9133]], "relaxed_in": "r²SCAN+rVV10", "starting_structure": "a calculated one from the Alexandria database"}, "ground_state": {"method": "r²SCAN+rVV10", "program": "dft", "energy_above_hull_meV_per_atom": 35, "magnetic_order": "ferromagnetic"}, "notes_on_the_results": {"notes": ["Spin–orbit coupling is added to the collinear state by second variation. In r²SCAN the spin moments within atomic spheres are Mn 3.68, Te1 −0.07, Te3 −0.14 μB.", "The easiest direction is [−0.53 0 1]. Spins along b cost 1.20 meV per magnetic atom more, and along [1 0 0.90], the hardest, 2.06. The barrier between the first two is K = 0.79 MJ/m³, to within about 0.06 from the k-points and how they are summed.", "In meV per magnetic atom, the energy along b less that along [−0.53 0 1] is made of +1.30 from spin–orbit coupling in second variation with smearing, −0.07 from removing the smearing and −0.03 from the dipolar fields between the atoms (without a sample's shape). Half the change in each element's spin–orbit energy is Mn +0.19, Pt +0.31, Te +1.40. That splits what two elements cause together equally between them, and would add up to the first part if second order were exact. Here the shares add up to +1.90, which is far from it, so they are at best a rough guide to which element causes the anisotropy.", "Orbital moments are means over a site's atoms, projected on orthogonalised (Löwdin) atomic orbitals, in second variation, and positive where parallel to the atom's spin.", "The anisotropy field 2|K|/M would be 12.7 T and the hardness 6.37, but no field, magnetic hardness or energy product is given as a value where μ₀M is under 0.2 T.", "The dipolar part is summed over the spin density of the run without spin–orbit coupling. It leaves out each atom's field on itself, taking an atom to be all the points that lie nearest to it.", "In its projected form, r²SCAN sees the spin density only along the direction that is being tested, so a tilt of the spins away from that direction has no exchange field.", "The finest k-mesh has 4,860 points. The directions' energies are summed on it by tetrahedra, which have no smearing but converge more slowly with the k-mesh. The density, the spin and orbital moments and the elements' shares have a Gaussian smearing of 0.1 eV. The PAW data and the cutoff, of 627 eV, are the defaults of the DFT code.", "The remaining notes are on the crystal's structure and ground state.", "Spin–orbit coupling takes the ground state's density of states at the Fermi level from 0.28 to 0.34 per eV per atom."]}, "run_times": {"this_property": ["r²SCAN single point (9 atoms, 180 k-points, spin-polarised): 36 s on 8 vCPUs (Intel Xeon).", "NumPy and SciPy, dipolar sum over the spin density: 6 s on 8 vCPUs (Intel Xeon).", "r²SCAN single point with force-theorem magnetic anisotropy, continued from the converged state, 2 runs (9 atoms, 180 k-points, spin-polarised): 4.2 min (1,440-point k-mesh for the non-self-consistent bands) and 8.2 min (4,860-point k-mesh for the non-self-consistent bands) on 8 vCPUs (Intel Xeon).", "Together these used 1.7 vCPU-hours."]}}